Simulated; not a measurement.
{"formula": "ScTaFe2", "space_group": "P4/mmm", "property": "magnetic ground state among collinear orders", "method": {"name": "r²SCAN", "program": "dft", "known_error": "On metals of V to Ni other than oxides and halides in our tests, it told rightly whether a magnet has a net moment or is an antiferromagnet in 82 of 96, made strong magnets' net moments 14% too large on average, and gave moments to 13 of 22 that have no magnetic order. Its competing phases and elements may have used any of our builds. Put on one zero, their energies agreed within 0.13 meV per atom in nine of ten, but about one magnetic run in fifty ended in another state."}, "notes": ["The moments are spins alone, and a site's is that within a sphere whose radius is about 0.4 of its atom's shortest bond.", "The values with spin–orbit coupling rest on a further run, with no atom moved and the spins started along c. All the others leave it out.", "r²SCAN puts the magnetic metals Cr, Fe and Co too low in energy beside many of their compounds, so one that has been made can seem unstable, most of all where that element is among its competing phases.", "Plain r²SCAN's moments in the antiferromagnetic metals that we tested were about right where the measured ones are large, but 1 to 2 μB too high where those are about 2 μB or less. Plain r²SCAN also gives moments, small or large, to many metals that have no magnetic order."], "caution": "Some of these results are doubtful; see the notes after them.", "structure": {"cell": {"a": 4.339, "c": 3.045}, "sites": [["Sc", "1a", 0, 0, 0], ["Ta", "1c", 0.5, 0.5, 0], ["Fe", "2e", 0, 0.5, 0.5]], "relaxed_in": "r²SCAN", "starting_structure": "a calculated one from the Alexandria database"}, "values": {"magnetic_order": "antiferromagnetic", "kind_of_order_is_decided_in_this_method": true, "net_moment_μB_per_formula_unit": 0.0, "site_moments_μB": {"Fe": [0.81, -0.81]}, "with_spin_orbit": {"sizes_of_spin_moments_μB": {"Fe": 0.78}}, "without_it_on_the_same_k_points": {"sizes_of_spin_moments_μB": {"Fe": 0.8}}, "list_of_orders": [{"order": "the ground state's order (spins opposed in none of the Fe–Fe pairs at 3.04 Å and half at 3.06 Å)", "energy_meV_per_magnetic_atom": -0.8}, {"order": "no moments", "energy_meV_per_magnetic_atom": 0}]}, "ground_state": {"method": "r²SCAN", "program": "dft", "energy_above_hull_meV_per_atom": 140}, "notes_on_the_results": {"notes": ["By their coarse meshes of k-points, the list's energies can be several meV off.", "Another structure of this formula, one from Alexandria in space group P4/mmm too but with its atoms arranged differently, lies 38 meV per atom below the crystal.", "Spins are parallel out to 3.05 Å, and opposed in half of the Fe–Fe pairs at 3.07 Å and in half at 4.32 Å. The spins form alternating (110) layers, 3.1 Å apart. DFT often gives a metal weak moments that the real one lacks, so this one's may not be real.", "This is the lowest state found from 15 collinear starts. The list's distances and energies, per Fe, are from rougher runs with fewer k-points, on the structure relaxed from parallel spins. With the two compared states relaxed and with the full k-points, this state lies 70 meV per Fe below the state whose large Fe spins are parallel.", "In its magnetic order, a distortion strains the crystal by up to 0.4%, which is averaged out in the structure that is given."]}}